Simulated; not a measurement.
{"material": "amorphous SiO₂/largely crystalline HfO₂ with an oxide layer of 75% Ti and 25% Yb", "family": "dipole layers between amorphous silica and largely crystalline hafnia", "design": {"dopant": "Ti", "codopant": "Yb", "share": 25}, "added_cations_1e14_per_cm2": {"Ti": 5.44, "Yb": 1.81}, "method": "Learned potentials made this structure. NEP89 quenched the two films, and PET-MAD relaxed them, and then, with every mass set to 25 u, melted the middle of the stack at 5000 K, held it at 3200 K for 4.5 ps, cooled it to 1400 K in 9 ps and then to 100 K, and relaxed it. r²SCAN in VASP at 420 eV (PAW, Γ point, dipole correction) then relaxed it for up to 12 steps, towards 0.12 eV/Å. Atoms tagged 0 stayed where the potentials put them, and those tagged 2 moved as one body. A threshold shift is the vacuum step of a blank, which is the same stack with a layer of HfO₂, less this stack's. The learned potential is poor for open 4f shells, so it melted Lu in place of Yb, and only the DFT relaxation tells the two apart. There Yb is trivalent, with its 4f electrons held in the core, so their levels are left out of the gap. Our DFT code has no PAW file of Eu, Gd or Yb with 4f in the core, so VASP calculated these cells. The undoped ones are our DFT code's.", "check_against_measurements": "This method missed its check: for six elements, differences between mean shifts were 0.32 V off, where 0.25 was allowed and predicting no change gives 0.44. That supports a large change's direction, and not its size. The other quantities are unchecked. Measured with Ti alone, in other stacks: about +0.25 V for 1 nm of its oxide (Maeng et al., Applied Physics Letters 96, 082905, 2010). No measured shift was compared for Yb.", "limits": "There is no silicon channel, gate metal or fixed charge, and the layer was put at the interface by hand. The potentials have no explicit long-range electrostatics. PET-MAD's energies favour large dipoles more than r²SCAN's do, so it probably exaggerates differences between layers. The slab's free faces can set its gap. The melt's height is fixed by an assumed volume for each oxide, which the added thickness mostly repeats.", "note": "This is one small glass. Its step scatters from glass to glass by 0.6 to 1.2 V, depending on the layer, so only the mean of many is a prediction. A state's shares are of its weight inside VASP's PAW spheres, and another division would give other shares.", "zero_of_the_shifts": "The blank only adds HfO₂ to HfO₂, which should shift nothing, yet its vacuum step lies 0.26 ± 0.05 V from that of the stack with no layer, for an unknown cause. So the zero of these shifts is unsure by about that much, and those from the blank were mostly more negative than the measured ones. This layer's mean shift is negative from the blank and positive from the stack with no layer, so the calculation doesn't show which way it moves a threshold.", "threshold_shift_of_all_cells_V": {"mean": -0.087, "standard_error": 0.07, "cells": 126, "mean_from_the_stack_with_no_layer": 0.182}, "r2SCAN": {"vacuum_step_hafnia_less_silica_eV": -1.166, "slab_gap_eV": 2.896, "highest_filled_state_shares": {"O": 0.93, "Si": 0.0, "Hf": 0.07, "Ti": 0.0, "Yb": 0.0}, "lowest_empty_state_shares": {"O": 0.09, "Si": 0.0, "Hf": 0.02, "Ti": 0.88, "Yb": 0.01}, "threshold_shift_V": -0.663, "largest_force_left_eV_per_angstrom": 0.137, "dopants": {"Ti": {"effective_coordination_number": 4.39, "oxygen_bond_angstrom": 1.876, "share_of_its_oxygens_on_Si": 0.38, "share_of_its_oxygens_on_Hf": 0.43}, "Yb": {"effective_coordination_number": 4.85, "oxygen_bond_angstrom": 2.181, "share_of_its_oxygens_on_Si": 0.55, "share_of_its_oxygens_on_Hf": 0.27}}, "Si_O_Si_bridges": 42, "oxygens_on_one_Si": 12, "O_O_bonds": 0}, "structure_from_the_learned_potentials": {"cell_angstrom": [10.5, 10.5, 29.0], "elements": "O O Si O O Si O O O O Si Si O Si O O Si Si Si O Si O O O Si Si O O O O Si Si O O O O Si O O O O O Si O Si Si O Si O O O O Si O O O O O O O O Si O Si Si Si O O Si O O O O O Hf O O O O O O Hf Hf Hf Hf O Hf Hf O O O O O O O Hf O Hf O O O O O O Hf O Hf Hf O O Hf O Hf O O O O O Hf Hf Hf O O Hf O O O Hf O O O Hf Hf O O Hf O O O O Hf Hf O O Ti O O Yb O O Ti O O Ti O O Ti O Ti O O O Yb O Ti O O", "tags": "10011100110111100111001010010100011010000001010000110001011001111111010121122121211112211111222221211221122211222122111111112222111221221211222211111111111111111111111", "positions_angstrom": [[10.108, 4.104, 11.472], [4.109, 6.675, 7.431], [1.584, 4.051, 7.954], [8.205, 2.205, 14.741], [7.3, 4.189, 11.065], [1.11, 4.631, 11.127], [2.352, 7.379, 5.678], [8.678, 5.124, 7.571], [5.15, 0.595, 10.387], [8.85, 3.001, 9.541], [1.629, 8.667, 6.399], [7.477, 6.987, 12.105], [3.162, 2.08, 10.008], [1.342, 9.269, 9.405], [8.96, 0.017, 13.407], [1.655, 8.47, 8.025], [7.398, 9.168, 8.487], [5.842, 8.873, 13.518], [8.102, 1.372, 13.38], [2.294, 3.786, 11.866], [3.836, 0.393, 6.256], [2.869, 3.189, 7.486], [5.076, 7.463, 13.781], [0.127, 3.354, 7.79], [8.272, 7.38, 16.247], [7.943, 5.652, 6.207], [7.91, 9.407, 5.387], [2.819, 9.88, 9.861], [6.96, 10.434, 7.567], [0.315, 10.473, 9.658], [5.672, 6.67, 7.851], [6.789, 10.482, 5.946], [5.194, 10.15, 5.706], [0.65, 7.972, 10.124], [9.173, 7.848, 14.941], [5.534, 3.272, 6.613], [0.007, 7.355, 11.45], [0.074, 8.82, 5.911], [6.182, 8.06, 8.547], [6.534, 6.389, 6.52], [7.602, 4.289, 5.335], [2.514, 9.981, 6.004], [3.943, 3.288, 6.257], [4.824, 9.83, 12.646], [9.007, 8.393, 6.113], [5.231, 0.736, 12.006], [3.984, 0.674, 7.862], [2.973, 6.073, 6.425], [8.116, 2.613, 7.238], [3.692, 1.853, 5.502], [10.371, 8.691, 12.366], [1.537, 4.503, 9.56], [9.042, 3.619, 8.086], [3.614, 4.779, 5.603], [7.008, 1.477, 5.302], [6.268, 6.491, 11.115], [8.846, 6.849, 5.56], [7.132, 8.524, 12.538], [7.38, 6.068, 13.432], [8.65, 8.45, 7.712], [5.913, 5.393, 8.819], [3.761, 0.641, 9.47], [8.722, 2.018, 11.95], [8.719, 3.411, 11.068], [3.591, 3.086, 11.205], [6.041, 5.052, 10.424], [0.265, 9.804, 16.058], [4.707, 4.193, 10.8], [7.038, 2.917, 6.072], [7.848, 9.635, 9.943], [1.665, 5.462, 7.176], [6.539, 1.231, 12.862], [0.426, 5.983, 23.692], [6.573, 0.952, 17.785], [2.708, 4.345, 19.586], [8.066, 7.724, 21.683], [5.346, 0.729, 21.878], [3.734, 0.983, 14.891], [8.111, 2.472, 23.637], [4.064, 2.519, 20.043], [0.421, 2.483, 23.697], [2.843, 0.735, 19.587], [4.948, 7.726, 19.484], [7.747, 2.327, 16.689], [2.485, 4.593, 16.185], [0.419, 9.485, 23.698], [6.818, 4.223, 23.264], [8.158, 7.817, 19.51], [6.622, 9.261, 19.66], [1.093, 0.242, 18.709], [4.283, 7.908, 17.631], [2.988, 9.454, 16.045], [8.066, 4.221, 21.679], [8.111, 9.469, 23.643], [5.346, 4.228, 21.874], [1.568, 7.734, 23.269], [0.096, 0.731, 21.881], [0.287, 2.324, 18.216], [2.816, 7.74, 21.682], [6.764, 3.785, 17.767], [6.849, 6.683, 15.987], [8.066, 0.72, 21.685], [5.346, 7.732, 21.876], [9.17, 3.543, 17.729], [5.166, 2.592, 18.31], [0.094, 7.733, 21.882], [4.23, 2.479, 22.164], [6.817, 7.724, 23.267], [6.616, 6.678, 19.177], [4.123, 5.955, 20.04], [1.566, 0.733, 23.272], [8.116, 5.968, 23.638], [9.482, 2.478, 22.166], [9.302, 2.476, 20.006], [5.67, 2.477, 23.692], [2.862, 9.485, 23.642], [1.553, 6.718, 16.926], [1.632, 2.536, 19.676], [7.991, 3.931, 19.48], [0.14, 5.929, 18.5], [10.129, 9.661, 17.929], [10.296, 7.864, 18.775], [8.225, 8.527, 17.42], [7.599, 0.562, 19.592], [2.817, 4.231, 21.678], [2.867, 5.984, 23.633], [2.864, 2.486, 23.64], [9.484, 5.977, 22.165], [1.264, 1.882, 16.483], [9.052, 5.78, 19.824], [1.405, 5.774, 19.925], [9.48, 9.48, 22.169], [6.815, 0.724, 23.269], [3.939, 9.531, 20.042], [5.673, 5.977, 23.688], [4.234, 5.98, 22.16], [3.787, 4.044, 17.8], [0.096, 4.228, 21.88], [9.374, 6.238, 16.753], [9.138, 9.718, 19.926], [1.571, 4.231, 23.267], [4.229, 9.481, 22.167], [5.668, 9.476, 23.695], [2.817, 0.738, 21.685], [2.011, 0.531, 15.467], [9.048, 0.958, 17.807], [1.178, 0.201, 13.892], [9.356, 10.295, 11.114], [1.214, 4.248, 17.839], [0.878, 5.042, 14.977], [0.28, 6.631, 15.378], [3.888, 1.029, 17.917], [4.272, 2.079, 12.376], [5.901, 6.011, 14.55], [8.938, 6.86, 11.365], [5.55, 4.256, 14.172], [3.091, 7.644, 16.317], [1.232, 7.883, 14.51], [4.66, 2.672, 14.443], [6.237, 9.58, 14.894], [5.668, 2.221, 15.98], [3.794, 6.084, 15.619], [5.02, 10.498, 16.326], [6.661, 2.413, 19.871], [10.484, 9.36, 14.207], [1.011, 6.123, 11.778], [3.125, 3.419, 14.797]]}, "structure_after_r2SCAN": {"cell_angstrom": [10.5, 10.5, 29.0], "elements": "O O Si O O Si O O O O Si Si O Si O O Si Si Si O Si O O O Si Si O O O O Si Si O O O O Si O O O O O Si O Si Si O Si O O O O Si O O O O O O O O Si O Si Si Si O O Si O O O O O Hf O O O O O O Hf Hf Hf Hf O Hf Hf O O O O O O O Hf O Hf O O O O O O Hf O Hf Hf O O Hf O Hf O O O O O Hf Hf Hf O O Hf O O O Hf O O O Hf Hf O O Hf O O O O Hf Hf O O Ti O O Yb O O Ti O O Ti O O Ti O Ti O O O Yb O Ti O O", "tags": "10011100110111100111001010010100011010000001010000110001011001111111010121122121211112211111222221211221122211222122111111112222111221221211222211111111111111111111111", "positions_angstrom": [[10.084, 4.098, 11.468], [4.109, 6.675, 7.431], [1.584, 4.051, 7.954], [8.065, 2.206, 14.727], [7.263, 4.182, 11.06], [1.083, 4.635, 11.126], [2.352, 7.379, 5.678], [8.678, 5.124, 7.571], [5.105, 0.59, 10.37], [8.833, 3.011, 9.544], [1.629, 8.667, 6.399], [7.398, 6.98, 12.108], [3.109, 2.07, 9.994], [1.307, 9.26, 9.399], [8.884, 0.018, 13.419], [1.655, 8.47, 8.025], [7.398, 9.168, 8.487], [5.732, 8.86, 13.492], [8.024, 1.372, 13.365], [2.265, 3.79, 11.867], [3.836, 0.393, 6.256], [2.869, 3.189, 7.486], [4.957, 7.448, 13.737], [0.127, 3.354, 7.79], [8.114, 7.394, 16.196], [7.943, 5.652, 6.207], [7.91, 9.407, 5.387], [2.775, 9.88, 9.862], [6.96, 10.434, 7.567], [0.271, 10.463, 9.633], [5.672, 6.67, 7.851], [6.789, 10.482, 5.946], [5.194, 10.15, 5.706], [0.595, 7.974, 10.118], [9.022, 7.87, 14.897], [5.534, 3.272, 6.613], [-0.063, 7.35, 11.437], [0.074, 8.82, 5.911], [6.182, 8.06, 8.547], [6.534, 6.389, 6.52], [7.602, 4.289, 5.335], [2.514, 9.981, 6.004], [3.943, 3.288, 6.257], [4.722, 9.83, 12.628], [9.007, 8.393, 6.113], [5.168, 0.722, 11.985], [3.984, 0.674, 7.862], [2.973, 6.073, 6.425], [8.116, 2.613, 7.238], [3.692, 1.853, 5.502], [10.3, 8.681, 12.361], [1.525, 4.504, 9.562], [9.042, 3.619, 8.086], [3.614, 4.779, 5.603], [7.008, 1.477, 5.302], [6.199, 6.475, 11.117], [8.846, 6.849, 5.56], [7.031, 8.513, 12.531], [7.292, 6.053, 13.432], [8.65, 8.45, 7.712], [5.913, 5.393, 8.819], [3.72, 0.634, 9.46], [8.686, 2.036, 11.966], [8.687, 3.418, 11.071], [3.547, 3.08, 11.186], [6.003, 5.037, 10.418], [0.133, 9.802, 16.037], [4.665, 4.176, 10.77], [7.038, 2.917, 6.072], [7.849, 9.643, 9.941], [1.665, 5.462, 7.176], [6.502, 1.18, 12.791], [0.221, 5.974, 23.613], [6.396, 0.945, 17.736], [2.512, 4.34, 19.53], [7.862, 7.716, 21.604], [5.141, 0.72, 21.8], [3.607, 0.974, 14.848], [7.906, 2.464, 23.559], [3.887, 2.51, 19.976], [0.216, 2.475, 23.618], [2.668, 0.734, 19.524], [4.753, 7.719, 19.422], [7.576, 2.324, 16.659], [2.315, 4.597, 16.166], [0.214, 9.477, 23.62], [6.614, 4.215, 23.186], [7.966, 7.815, 19.449], [6.434, 9.259, 19.591], [0.92, 0.238, 18.662], [4.096, 7.909, 17.575], [2.848, 9.465, 15.994], [7.862, 4.213, 21.601], [7.906, 9.461, 23.565], [5.141, 4.22, 21.796], [1.364, 7.726, 23.191], [-0.109, 0.722, 21.802], [0.11, 2.322, 18.175], [2.611, 7.732, 21.604], [6.581, 3.779, 17.723], [6.69, 6.69, 15.954], [7.861, 0.712, 21.606], [5.141, 7.723, 21.798], [8.985, 3.529, 17.681], [4.984, 2.597, 18.251], [-0.111, 7.725, 21.804], [4.026, 2.471, 22.085], [6.612, 7.716, 23.189], [6.428, 6.687, 19.115], [3.927, 5.952, 19.967], [1.362, 0.725, 23.194], [7.911, 5.96, 23.559], [9.277, 2.47, 22.088], [9.123, 2.479, 19.948], [5.465, 2.468, 23.613], [2.657, 9.477, 23.564], [1.398, 6.677, 16.892], [1.464, 2.527, 19.607], [7.807, 3.927, 19.42], [-0.034, 5.939, 18.46], [9.95, 9.672, 17.898], [10.111, 7.864, 18.712], [8.066, 8.546, 17.361], [7.402, 0.554, 19.538], [2.612, 4.223, 21.6], [2.662, 5.975, 23.554], [2.659, 2.478, 23.562], [9.279, 5.969, 22.087], [1.104, 1.894, 16.454], [8.866, 5.779, 19.76], [1.217, 5.764, 19.882], [9.275, 9.472, 22.091], [6.61, 0.715, 23.191], [3.751, 9.526, 19.971], [5.468, 5.969, 23.61], [4.029, 5.972, 22.082], [3.597, 4.03, 17.752], [-0.109, 4.22, 21.802], [9.205, 6.244, 16.709], [8.944, 9.716, 19.855], [1.366, 4.223, 23.189], [4.024, 9.472, 22.089], [5.464, 9.468, 23.617], [2.612, 0.729, 21.607], [1.876, 0.546, 15.443], [8.872, 0.95, 17.755], [1.062, 0.198, 13.856], [9.34, 10.321, 11.117], [1.019, 4.247, 17.8], [0.705, 5.012, 14.946], [0.117, 6.608, 15.334], [3.716, 1.03, 17.857], [4.22, 2.073, 12.357], [5.771, 5.991, 14.506], [8.868, 6.845, 11.375], [5.398, 4.246, 14.095], [2.904, 7.633, 16.235], [1.129, 7.866, 14.518], [4.498, 2.671, 14.425], [6.112, 9.559, 14.878], [5.512, 2.224, 15.953], [3.614, 6.062, 15.567], [4.867, 10.478, 16.3], [6.49, 2.406, 19.808], [10.355, 9.358, 14.198], [0.956, 6.128, 11.77], [2.96, 3.416, 14.795]]}, "run_times": ["melt and quench of 2 cells with the learned potential PET-MAD, 64 runs (167 atoms): 2,597 to 5,814 s each on 4 vCPUs (AMD EPYC, Intel Xeon).", "r²SCAN relaxation in VASP, 128 runs (167 atoms): 1,083 to 16,173 s each on 16 vCPUs (AMD EPYC, Intel Xeon).", "HSE06 single point in VASP, 4 runs (167 atoms): 1,856 to 2,210 s each on 16 vCPUs (AMD EPYC, Intel Xeon)."]}